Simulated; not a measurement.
{"formula": "MnNiSb", "space_group": "F-43m", "property": "relaxed structure and ground state", "method": {"name": "PBE+U (U = 3.9 eV on Mn and 6.2 eV on Ni)", "program": "dft", "in_general": "The crystal is relaxed with density functional theory in a plane-wave PAW code, using PBE+U, with spin. That is PBE, a GGA functional, with Dudarev's U of 2.4 eV on V, 2.8 eV on Cr, 3.9 eV on Mn, 3.5 eV on Fe, 3.32 eV on Co, 6.2 eV on Ni, 4.38 eV on Mo and 6.2 eV on W. DFT starts from a learned potential's guess (PET-MAD or PET-OMat) where that lies near the starting structure, and from the starting structure too where the guess goes far. A few collinear magnetic orders are tried wherever a moment survives, and the relaxation keeps the starting symmetry unless such an order, or an order of the orbitals, lowers it. All this is at 0 K, for perfectly ordered crystals, without zero-point energy, spin–orbit coupling or long-range dispersion forces. Each U acts on the metal's d orbitals, made orthogonal to its neighbours' orbitals. The values are those that Wang et al. use (2021, Sci. Rep. 11, 15496), but we refitted V's, Cr's and Fe's to measured enthalpies, since theirs act on other orbitals and are too strong on these. With a U the d electrons can settle in several states, so the DFT code searches for the lowest within the cell. Where its orbitals have less symmetry than the crystal, the atoms are free to follow.", "caveats": ["The U was chosen for oxides and halides, and favours moments. In our tests of r²SCAN+U the alloy FeAl, which has no magnetic order, got 2.7 μB on Fe."]}, "notes": ["The U was chosen for oxides and halides, and favours moments. In our tests of r²SCAN+U the alloy FeAl, which has no magnetic order, got 2.7 μB on Fe."], "caution": "Some of these results are doubtful; see the notes after them.", "structure": {"cell": {"a": 6.048}, "sites": [["Mn", "4a", 0, 0, 0], ["Ni", "4c", 0.25, 0.25, 0.25], ["Sb", "4b", 0.5, 0.5, 0.5]], "relaxed_in": "PBE+U (U = 3.9 eV on Mn and 6.2 eV on Ni)", "starting_structure": "a measured one from the Crystallography Open Database", "before_relaxation": {"space_group": "F-43m", "cell": {"a": 5.927}, "sites": [["Mn", "4a", 0, 0, 0], ["Ni", "4c", 0.25, 0.25, 0.25], ["Sb", "4b", 0.5, 0.5, 0.5]]}}, "values": {"volume_Å3_per_atom": 18.44, "density_g_per_cm3": 7.07, "band_gap_eV": 0.0, "magnetic_order": "ferromagnetic", "net_spin_moment_μB_per_formula_unit": 4.4, "largest_atomic_spin_moment_μB": 4.33}, "measured": ["Measured at an unlisted temperature: a = 5.927 Å (Otto et al., Journal of Physics: Condensed Matter 1, 2341, 1989; COD 1538915). The relaxed volume is 6.2% larger."], "notes_on_the_results": {"notes": ["Relaxed MnNiSb: space group F-43m, 3 atoms in the primitive cell, 18.44 Å³ per atom, 7.07 g/cm³", "Neighbours: Mn has 4 Ni at 2.62 Å and 6 Sb at 3.02 Å. Ni has 4 Mn at 2.62 Å and 4 Sb at 2.62 Å. Sb has 4 Ni at 2.62 Å and 6 Mn at 3.02 Å.", "Formation energy: not given, since in PBE+U it is measured from energies of Mn and Ni fitted to oxides and halides, which may not hold here. In our tests in r²SCAN+U such fitted energies put FeS₂, MoS₂, VN, WC and NiAl 0.3 to 0.6 eV per atom above their measured enthalpies.", "Energy above competing phases: not given, for the same reason.", "Magnetism: ferromagnetic, with a net moment of 4.40 μB per formula unit (μ₀M = 0.928 T). The moments within atomic spheres, whose radii are about 0.4 of each atom's shortest bond and so grow with it, are Mn 4.33, Sb −0.09 μB.", "This is the lowest state found from five collinear starts. On the structure relaxed from parallel spins, rougher runs with fewer k-points give the states these energies in meV per Mn, by the share of Mn–Mn pairs that are opposed: parallel, 0; 2/3 at 4.28 Å and none at 6.05 Å, +46; 1/3 at 4.28 Å and 1/3 at 6.05 Å, +49; 2/3 at 4.28 Å and 1/3 at 6.05 Å, +68. With each relaxed and with the full k-points, the best other state lies 55 meV per Mn higher. The list leaves out further states, from +97 up.", "Occupations of the d shells' natural orbitals, out of 1 for each spin, with U = 3.9 eV on Mn and 6.2 eV on Ni: Mn, majority 0.99 × 3, 0.98 × 2 and minority 0.08 × 2, 0.07 × 3; Ni, majority 0.96 × 2, 0.90 × 3 and minority 0.94 × 2, 0.90 × 3.", "These electrons may settle in several states, and this is the lowest that a search found in this cell.", "Band gap (PBE+U): none, so it is a metal. The density of states at the Fermi level, averaged over about 0.1 eV, is 0.33 per eV per atom. Its spin polarisation is 20%, in favour of the majority spin."], "on_the_method": {"caveats": ["Formation energy: not given, since in PBE+U it is measured from energies of Mn and Ni fitted to oxides and halides, which may not hold here. In our tests in r²SCAN+U such fitted energies put FeS₂, MoS₂, VN, WC and NiAl 0.3 to 0.6 eV per atom above their measured enthalpies."]}}, "run_times": {"this_calculation": ["PBE+U single point, 12 runs (spin-polarised): from 4 s (3 atoms, 5×5×5 k-mesh, light settings) to 64 s (12 atoms, 128 k-points, light settings) on 4 vCPUs, summing to 4.3 min.", "PBE+U single point (6 atoms, 768 k-points, spin-polarised): 17 s on 16 vCPUs (AMD EPYC).", "PBE+U search for the lowest filling of the orbitals, 3 runs (3 atoms, 4×4×4 k-mesh, spin-polarised, light settings): 3 to 6 s each on 4 vCPUs (Intel Xeon), summing to 14 s.", "PBE+U relaxation, 2 runs (3 atoms, spin-polarised): 45 s (9×9×9 k-mesh, 5 steps) and 1.7 min (16×16×16 k-mesh, 3 steps) on 4 vCPUs (Intel Xeon).", "PBE+U relaxation, 2 runs (6 atoms, 768 k-points, spin-polarised, 4 steps): 76 to 83 s each on 16 vCPUs.", "PBE+U single point with band energies (3 atoms, 16×16×16 k-mesh, bands at 132 k-points, spin-polarised): 42 s on 4 vCPUs (Intel Xeon).", "Together these used 78 vCPU-minutes."]}}